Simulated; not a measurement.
{"material": "amorphous B₀.₆Lu₀.₄O₁.₅ on GaN", "family": "amorphous insulators on GaN and silicon carbide", "design": {"channel": "GaN", "host": "B", "guest": "Lu", "share": 0.4, "nitrogen": 0}, "what": "one periodic stack of amorphous B₀.₆Lu₀.₄O₁.₅ and GaN(0001), with two interfaces", "formula": "Ga120Lu20B30H18N120O84", "method": "Quenched from the melt with the learned potential PET-MAD, and partly relaxed in r²SCAN with the channel's inner planes held. The barriers use this stack's line-up, HSE06 edges for the channel, and dielectric-dependent PBE0 edges for the vibrating glass. The channel is two mirrored halves, whose backs are capped with hydrogen and face each other across a gap.", "check_against_measurements": {"summary": "Barriers for holes were compared with 18 photoemission values from three groups, mostly of simple oxides on GaN. A change of insulator within one group's values was 0.63 eV off, against 1.03 eV for predicting no change, but among the metal oxides alone it was hardly better than predicting no change. Barriers for electrons failed the same check (1.6 eV off, no better than no change), and oxynitrides, the interface's own dipole and the other properties are unchecked.", "properties": {"barrier for holes": {"bar": "missed, with an error in a change of 0.63 eV, where 0.5 was allowed and predicting no change gives 1.03", "least_change_taken_as_resolved": "0.65 eV"}}, "failed": {"barrier for electrons": "an error in a change of 1.63 eV, against a bar of 0.50 and 1.60 for predicting no change"}}, "known_limit": "Against 12 measured cases on GaN and SiC, ten of this method's conduction edges were within about 0.8 eV, as often high as low. MgO's was about 3 eV too low, and that of an oxide of Al and Ti 1.5 eV too high. So a change in the barrier for electrons between insulators was no better than predicting none.", "caveats": ["By our own rule, a cell is partly crystallised if its cations' strongest Bragg peak is over half a perfect crystal's. Glassy ones have 0.15 to 0.4 of it, and some lie between.", "The hybrid's gaps of these glasses can miss those of real films by about 2 eV either way. Silica's is 9.9 eV against a measured 8.9 (Afanas'ev and Stesmans, 2000), and MgO's barriers on GaN are 2.3 eV for holes and 0.1 for electrons, against a measured 1.2 and 2.8 (Supardan and colleagues, 2019)."], "quench_ps": 14.1, "partly_crystallised": false, "strongest_bragg_peak_of_the_cations": 0.15, "barriers_ev": {"electrons": 3.901, "holes": 0.588}, "r2scan_gap_at_one_k_point_ev": 1.457, "largest_force_left_ev_angstrom": 0.119, "structure_from_learned_potential": {"lattice_angstrom": [[9.567, 5.524, 0.0], [-9.567, 5.524, 0.0], [0.0, 0.0, 45.464]], "sites_fractional": [["Ga", 0.0043, 0.4996, 0.615], ["Ga", 0.1742, 0.8406, 0.6156], ["Ga", 0.0068, 0.0044, 0.6178], ["Ga", 0.1676, 0.3335, 0.619], ["Ga", 0.3305, 0.6737, 0.621], ["Ga", 0.3366, 0.1715, 0.6125], ["Ga", 0.5038, 0.4982, 0.6178], ["Ga", 0.669, 0.8391, 0.6166], ["Ga", 0.5059, 0.0005, 0.6193], ["Ga", 0.6755, 0.3398, 0.6154], ["Ga", 0.8448, 0.6722, 0.6187], ["Ga", 0.8358, 0.1664, 0.6089], ["N", 0.1685, 0.6698, 0.6027], ["N", 0.3437, 0.0056, 0.6027], ["N", 0.1666, 0.1712, 0.6018], ["N", 0.3368, 0.5053, 0.6067], ["N", 0.4988, 0.8314, 0.6038], ["N", 0.5082, 0.3374, 0.6015], ["N", 0.6718, 0.6697, 0.6055], ["N", 0.839, 0.001, 0.6018], ["N", 0.6683, 0.1673, 0.6028], ["N", 0.8411, 0.5068, 0.6022], ["N", 0.0063, 0.8384, 0.6028], ["N", 0.0029, 0.3331, 0.6016], ["Ga", 0.1677, 0.6676, 0.5599], ["Ga", 0.335, 0.0002, 0.5596], ["Ga", 0.1652, 0.1671, 0.5595], ["Ga", 0.334, 0.5014, 0.5615], ["Ga", 0.4989, 0.8324, 0.5606], ["Ga", 0.5014, 0.3345, 0.5591], ["Ga", 0.6677, 0.6667, 0.561], ["Ga", 0.8344, 0.9984, 0.5588], ["Ga", 0.6646, 0.1661, 0.5592], ["Ga", 0.8347, 0.5018, 0.5596], ["Ga", 0.0006, 0.8336, 0.5601], ["Ga", 0.0021, 0.3347, 0.5586], ["N", 0.0, 0.5, 0.5459], ["N", 0.1667, 0.8333, 0.5459], ["N", 0.0, 0.0, 0.5459], ["N", 0.1667, 0.3333, 0.5459], ["N", 0.3333, 0.6667, 0.5459], ["N", 0.3333, 0.1667, 0.5459], ["N", 0.5, 0.5, 0.5459], ["N", 0.6667, 0.8333, 0.5459], ["N", 0.5, 0.0, 0.5459], ["N", 0.6667, 0.3333, 0.5459], ["N", 0.8333, 0.6667, 0.5459], ["N", 0.8333, 0.1667, 0.5459], ["Ga", 0.0, 0.5, 0.5029], ["Ga", 0.1667, 0.8333, 0.5029], ["Ga", 0.0, 0.0, 0.5029], ["Ga", 0.1667, 0.3333, 0.5029], ["Ga", 0.3333, 0.6667, 0.5029], ["Ga", 0.3333, 0.1667, 0.5029], ["Ga", 0.5, 0.5, 0.5029], ["Ga", 0.6667, 0.8333, 0.5029], ["Ga", 0.5, 0.0, 0.5029], ["Ga", 0.6667, 0.3333, 0.5029], ["Ga", 0.8333, 0.6667, 0.5029], ["Ga", 0.8333, 0.1667, 0.5029], ["N", 0.1667, 0.6667, 0.4888], ["N", 0.3333, 1.0, 0.4888], ["N", 0.1667, 0.1667, 0.4888], ["N", 0.3333, 0.5, 0.4888], ["N", 0.5, 0.8333, 0.4888], ["N", 0.5, 0.3333, 0.4888], ["N", 0.6667, 0.6667, 0.4888], ["N", 0.8333, 1.0, 0.4888], ["N", 0.6667, 0.1667, 0.4888], ["N", 0.8333, 0.5, 0.4888], ["N", 0.0, 0.8333, 0.4888], ["N", 1.0, 0.3333, 0.4888], ["Ga", 0.1667, 0.6667, 0.4458], ["Ga", 0.3333, 1.0, 0.4458], ["Ga", 0.1667, 0.1667, 0.4458], ["Ga", 0.3333, 0.5, 0.4458], ["Ga", 0.5, 0.8333, 0.4458], ["Ga", 0.5, 0.3333, 0.4458], ["Ga", 0.6667, 0.6667, 0.4458], ["Ga", 0.8333, 1.0, 0.4458], ["Ga", 0.6667, 0.1667, 0.4458], ["Ga", 0.8333, 0.5, 0.4458], ["Ga", 0.0, 0.8333, 0.4458], ["Ga", 1.0, 0.3333, 0.4458], ["N", 0.0, 0.5, 0.4317], ["N", 0.1667, 0.8333, 0.4317], ["N", 0.0, 0.0, 0.4317], ["N", 0.1667, 0.3333, 0.4317], ["N", 0.3333, 0.6667, 0.4317], ["N", 0.3333, 0.1667, 0.4317], ["N", 0.5, 0.5, 0.4317], ["N", 0.6667, 0.8333, 0.4317], ["N", 0.5, 0.0, 0.4317], ["N", 0.6667, 0.3333, 0.4317], ["N", 0.8333, 0.6667, 0.4317], ["N", 0.8333, 0.1667, 0.4317], ["Ga", 0.0, 0.5, 0.3886], ["Ga", 0.1667, 0.8333, 0.3886], ["Ga", 0.0, 0.0, 0.3886], ["Ga", 0.1667, 0.3333, 0.3886], ["Ga", 0.3333, 0.6667, 0.3886], ["Ga", 0.3333, 0.1667, 0.3886], ["Ga", 0.5, 0.5, 0.3886], ["Ga", 0.6667, 0.8333, 0.3886], ["Ga", 0.5, 0.0, 0.3886], ["Ga", 0.6667, 0.3333, 0.3886], ["Ga", 0.8333, 0.6667, 0.3886], ["Ga", 0.8333, 0.1667, 0.3886], ["N", 0.1667, 0.6667, 0.3746], ["N", 0.3333, 1.0, 0.3746], ["N", 0.1667, 0.1667, 0.3746], ["N", 0.3333, 0.5, 0.3746], ["N", 0.5, 0.8333, 0.3746], ["N", 0.5, 0.3333, 0.3746], ["N", 0.6667, 0.6667, 0.3746], ["N", 0.8333, 1.0, 0.3746], ["N", 0.6667, 0.1667, 0.3746], ["N", 0.8333, 0.5, 0.3746], ["N", 0.0, 0.8333, 0.3746], ["N", 1.0, 0.3333, 0.3746], ["H", 0.3333, 1.0, 0.3521], ["H", 0.1667, 0.1667, 0.3521], ["H", 0.3333, 0.5, 0.3521], ["H", 0.5, 0.8333, 0.3521], ["H", 0.6667, 0.6667, 0.3521], ["H", 0.6667, 0.1667, 0.3521], ["H", 0.8333, 0.5, 0.3521], ["H", 0.0, 0.8333, 0.3521], ["H", 1.0, 0.3333, 0.3521], ["Ga", 0.0009, 0.4999, 0.0009], ["Ga", 0.162, 0.831, 0.0021], ["Ga", 0.9923, 0.9876, 0.0005], ["Ga", 0.1552, 0.3215, 0.9998], ["Ga", 0.3229, 0.6653, 0.9976], ["Ga", 0.3275, 0.1592, 0.9997], ["Ga", 0.4953, 0.4969, 0.0068], ["Ga", 0.6638, 0.8325, 0.999], ["Ga", 0.4981, 0.0015, 0.0001], ["Ga", 0.6676, 0.3328, 0.0015], ["Ga", 0.8249, 0.6582, 0.0013], ["Ga", 0.8341, 0.1635, 0.0023], ["N", 0.1642, 0.6669, 0.0154], ["N", 0.3308, 0.9973, 0.0146], ["N", 0.1611, 0.1575, 0.0136], ["N", 0.3254, 0.4951, 0.0116], ["N", 0.494, 0.8292, 0.0124], ["N", 0.4953, 0.3288, 0.0139], ["N", 0.6606, 0.6653, 0.0148], ["N", 0.8306, 0.9944, 0.0149], ["N", 0.6672, 0.1665, 0.0146], ["N", 0.8328, 0.4971, 0.015], ["N", 0.9919, 0.8231, 0.0157], ["N", 0.9979, 0.3325, 0.0152], ["Ga", 0.1665, 0.6669, 0.0576], ["Ga", 0.3333, 0.9995, 0.0574], ["Ga", 0.1658, 0.165, 0.0569], ["Ga", 0.3304, 0.5, 0.0572], ["Ga", 0.4991, 0.8327, 0.0561], ["Ga", 0.4994, 0.3312, 0.0579], ["Ga", 0.6678, 0.6686, 0.0581], ["Ga", 0.8333, 0.9991, 0.0575], ["Ga", 0.6669, 0.1664, 0.0575], ["Ga", 0.8342, 0.5001, 0.0576], ["Ga", 0.9993, 0.8322, 0.0579], ["Ga", 0.9996, 0.3336, 0.0577], ["N", 0.0, 0.5, 0.0712], ["N", 0.1667, 0.8333, 0.0712], ["N", 0.0, 0.0, 0.0712], ["N", 0.1667, 0.3333, 0.0712], ["N", 0.3333, 0.6667, 0.0712], ["N", 0.3333, 0.1667, 0.0712], ["N", 0.5, 0.5, 0.0712], ["N", 0.6667, 0.8333, 0.0712], ["N", 0.5, 0.0, 0.0712], ["N", 0.6667, 0.3333, 0.0712], ["N", 0.8333, 0.6667, 0.0712], ["N", 0.8333, 0.1667, 0.0712], ["Ga", 0.0, 0.5, 0.1143], ["Ga", 0.1667, 0.8333, 0.1143], ["Ga", 0.0, 0.0, 0.1143], ["Ga", 0.1667, 0.3333, 0.1143], ["Ga", 0.3333, 0.6667, 0.1143], ["Ga", 0.3333, 0.1667, 0.1143], ["Ga", 0.5, 0.5, 0.1143], ["Ga", 0.6667, 0.8333, 0.1143], ["Ga", 0.5, 0.0, 0.1143], ["Ga", 0.6667, 0.3333, 0.1143], ["Ga", 0.8333, 0.6667, 0.1143], ["Ga", 0.8333, 0.1667, 0.1143], ["N", 0.1667, 0.6667, 0.1283], ["N", 0.3333, 1.0, 0.1283], ["N", 0.1667, 0.1667, 0.1283], ["N", 0.3333, 0.5, 0.1283], ["N", 0.5, 0.8333, 0.1283], ["N", 0.5, 0.3333, 0.1283], ["N", 0.6667, 0.6667, 0.1283], ["N", 0.8333, 1.0, 0.1283], ["N", 0.6667, 0.1667, 0.1283], ["N", 0.8333, 0.5, 0.1283], ["N", 0.0, 0.8333, 0.1283], ["N", 1.0, 0.3333, 0.1283], ["Ga", 0.1667, 0.6667, 0.1714], ["Ga", 0.3333, 1.0, 0.1714], ["Ga", 0.1667, 0.1667, 0.1714], ["Ga", 0.3333, 0.5, 0.1714], ["Ga", 0.5, 0.8333, 0.1714], ["Ga", 0.5, 0.3333, 0.1714], ["Ga", 0.6667, 0.6667, 0.1714], ["Ga", 0.8333, 1.0, 0.1714], ["Ga", 0.6667, 0.1667, 0.1714], ["Ga", 0.8333, 0.5, 0.1714], ["Ga", 0.0, 0.8333, 0.1714], ["Ga", 1.0, 0.3333, 0.1714], ["N", 0.0, 0.5, 0.1855], ["N", 0.1667, 0.8333, 0.1855], ["N", 0.0, 0.0, 0.1855], ["N", 0.1667, 0.3333, 0.1855], ["N", 0.3333, 0.6667, 0.1855], ["N", 0.3333, 0.1667, 0.1855], ["N", 0.5, 0.5, 0.1855], ["N", 0.6667, 0.8333, 0.1855], ["N", 0.5, 0.0, 0.1855], ["N", 0.6667, 0.3333, 0.1855], ["N", 0.8333, 0.6667, 0.1855], ["N", 0.8333, 0.1667, 0.1855], ["Ga", 0.0, 0.5, 0.2285], ["Ga", 0.1667, 0.8333, 0.2285], ["Ga", 0.0, 0.0, 0.2285], ["Ga", 0.1667, 0.3333, 0.2285], ["Ga", 0.3333, 0.6667, 0.2285], ["Ga", 0.3333, 0.1667, 0.2285], ["Ga", 0.5, 0.5, 0.2285], ["Ga", 0.6667, 0.8333, 0.2285], ["Ga", 0.5, 0.0, 0.2285], ["Ga", 0.6667, 0.3333, 0.2285], ["Ga", 0.8333, 0.6667, 0.2285], ["Ga", 0.8333, 0.1667, 0.2285], ["N", 0.1667, 0.6667, 0.2426], ["N", 0.3333, 1.0, 0.2426], ["N", 0.1667, 0.1667, 0.2426], ["N", 0.3333, 0.5, 0.2426], ["N", 0.5, 0.8333, 0.2426], ["N", 0.5, 0.3333, 0.2426], ["N", 0.6667, 0.6667, 0.2426], ["N", 0.8333, 1.0, 0.2426], ["N", 0.6667, 0.1667, 0.2426], ["N", 0.8333, 0.5, 0.2426], ["N", 0.0, 0.8333, 0.2426], ["N", 1.0, 0.3333, 0.2426], ["H", 0.3333, 1.0, 0.265], ["H", 0.1667, 0.1667, 0.265], ["H", 0.3333, 0.5, 0.265], ["H", 0.5, 0.8333, 0.265], ["H", 0.6667, 0.6667, 0.265], ["H", 0.6667, 0.1667, 0.265], ["H", 0.8333, 0.5, 0.265], ["H", 0.0, 0.8333, 0.265], ["H", 1.0, 0.3333, 0.265], ["B", 0.9731, 0.349, 0.7815], ["Lu", 0.6998, 0.9012, 0.7999], ["B", 0.7323, 0.5811, 0.7269], ["O", 0.7337, 0.4925, 0.9174], ["O", 0.3362, 0.6659, 0.7461], ["O", 0.8902, 0.04, 0.7211], ["O", 0.0419, 0.3963, 0.7009], ["O", 0.2963, 0.1615, 0.7765], ["O", 0.5403, 0.1539, 0.7804], ["O", 0.9494, 0.0013, 0.904], ["O", 0.4099, 0.3016, 0.922], ["O", 0.7204, 0.2618, 0.6996], ["O", 0.4447, 0.1021, 0.8411], ["B", 0.3014, 0.1838, 0.9331], ["B", 0.9819, 0.0028, 0.7299], ["B", 0.2377, 0.2763, 0.8588], ["Lu", 0.5439, 0.4471, 0.8872], ["O", 0.883, 0.609, 0.7267], ["O", 0.3817, 0.2775, 0.6975], ["O", 0.5203, 0.9573, 0.8058], ["Lu", 0.5162, 0.3446, 0.7818], ["O", 0.2749, 0.8346, 0.7651], ["Lu", 0.3244, 0.984, 0.8006], ["Lu", 0.792, 0.8145, 0.9243], ["B", 0.7295, 0.4943, 0.9473], ["O", 0.1394, 0.844, 0.9613], ["O", 0.5387, 0.352, 0.8371], ["O", 0.5438, 0.9918, 0.6584], ["B", 0.5804, 0.0561, 0.7836], ["O", 0.5576, 0.2562, 0.8811], ["O", 0.1366, 0.3412, 0.6585], ["O", 0.6719, 0.3646, 0.9613], ["O", 0.4497, 0.7117, 0.8694], ["O", 0.2417, 0.2637, 0.7359], ["B", 0.5992, 0.5364, 0.6783], ["B", 0.2451, 0.7025, 0.7577], ["Lu", 0.5304, 0.7059, 0.7226], ["O", 0.7055, 0.9082, 0.6551], ["O", 0.2352, 0.2818, 0.829], ["O", 0.7309, 0.7084, 0.7249], ["O", 0.8872, 0.1963, 0.863], ["B", 0.6535, 0.2705, 0.6757], ["O", 0.7677, 0.6166, 0.962], ["O", 0.3293, 0.1408, 0.9594], ["O", 0.0039, 0.9126, 0.712], ["O", 0.0112, 0.9921, 0.6577], ["B", 0.5311, 0.6326, 0.7903], ["O", 0.0209, 0.5155, 0.9609], ["O", 0.2948, 0.7036, 0.6602], ["O", 0.0645, 0.0484, 0.7549], ["O", 0.9191, 0.3913, 0.8855], ["B", 0.9852, 0.2378, 0.9487], ["Lu", 0.8219, 0.8309, 0.6828], ["O", 0.2821, 0.8303, 0.8379], ["O", 0.9598, 0.9105, 0.9622], ["O", 0.7023, 0.9835, 0.8452], ["O", 0.2158, 0.8722, 0.6562], ["O", 0.4396, 0.491, 0.7888], ["O", 0.5216, 0.0416, 0.961], ["O", 0.3143, 0.201, 0.6511], ["O", 0.6088, 0.658, 0.8975], ["O", 0.2504, 0.0388, 0.7291], ["Lu", 0.0935, 0.8023, 0.7375], ["O", 0.0228, 0.4799, 0.6551], ["O", 0.0547, 0.6175, 0.8416], ["O", 0.22, 0.5837, 0.8112], ["O", 0.1317, 0.6441, 0.918], ["O", 0.0765, 0.3175, 0.777], ["Lu", 0.2279, 0.8672, 0.9146], ["Lu", 0.9376, 0.5985, 0.8887], ["Lu", 0.8736, 0.5246, 0.7716], ["Lu", 0.7768, 0.1469, 0.7279], ["O", 0.1364, 0.7196, 0.6959], ["O", 0.9751, 0.7776, 0.9232], ["B", 0.084, 0.0802, 0.8978], ["Lu", 0.8957, 0.5266, 0.6852], ["Lu", 0.3476, 0.5284, 0.8328], ["O", 0.6659, 0.4839, 0.7511], ["O", 0.1143, 0.9462, 0.8104], ["O", 0.7259, 0.4742, 0.8067], ["B", 0.5112, 0.2271, 0.8532], ["O", 0.4433, 0.9822, 0.904], ["O", 0.1353, 0.1593, 0.8729], ["O", 0.2761, 0.6625, 0.9585], ["O", 0.7491, 0.5335, 0.8592], ["O", 0.5139, 0.2105, 0.6699], ["O", 0.0849, 0.4181, 0.8476], ["B", 0.1547, 0.7533, 0.8496], ["O", 0.7398, 0.2096, 0.9161], ["O", 0.6365, 0.8766, 0.8994], ["B", 0.0906, 0.5209, 0.8242], ["Lu", 0.0792, 0.1305, 0.8002], ["O", 0.8866, 0.1217, 0.8137], ["B", 0.2262, 0.1259, 0.7483], ["B", 0.3383, 0.3464, 0.715], ["O", 0.8867, 0.889, 0.8004], ["B", 0.6147, 0.9365, 0.6717], ["O", 0.1043, 0.6021, 0.7541], ["B", 0.8732, 0.2877, 0.9083], ["B", 0.0231, 0.8433, 0.9497], ["B", 0.0716, 0.404, 0.6714], ["B", 0.9708, 0.3373, 0.8633], ["O", 0.8768, 0.3231, 0.7594], ["O", 0.3728, 0.4824, 0.715], ["O", 0.5587, 0.6878, 0.8185], ["O", 0.67, 0.0369, 0.7657], ["O", 0.1105, 0.2757, 0.9611], ["B", 0.9878, 0.8539, 0.7975], ["O", 0.6153, 0.9155, 0.7016], ["O", 0.9841, 0.2848, 0.9208], ["Lu", 0.6513, 0.9997, 0.9351], ["O", 0.8559, 0.153, 0.9619], ["Lu", 0.491, 0.9297, 0.8579], ["Lu", 0.5441, 0.1995, 0.9269], ["Lu", 0.1789, 0.4481, 0.7385], ["B", 0.143, 0.6039, 0.9462], ["B", 0.8268, 0.1003, 0.8406], ["O", 0.6761, 0.8462, 0.959], ["O", 0.1879, 0.0781, 0.9175], ["O", 0.5873, 0.727, 0.7683], ["B", 0.5583, 0.7438, 0.8878], ["O", 0.9769, 0.7474, 0.78], ["O", 0.1136, 0.7998, 0.8741], ["B", 0.4368, 0.2831, 0.6686], ["O", 0.3394, 0.3964, 0.872], ["O", 0.5985, 0.6566, 0.6764], ["O", 0.8676, 0.6789, 0.6591], ["O", 0.5161, 0.433, 0.6572], ["O", 0.6696, 0.4986, 0.6978], ["Lu", 0.1958, 0.0331, 0.6822], ["B", 0.2187, 0.7602, 0.6713], ["O", 0.9706, 0.4353, 0.8038], ["O", 0.7398, 0.3604, 0.6538], ["B", 0.6867, 0.4634, 0.8345]]}, "structure_after_r2scan": {"lattice_angstrom": [[9.567, 5.524, 0.0], [-9.567, 5.524, 0.0], [0.0, 0.0, 45.464]], "sites_fractional": [["Ga", 0.0038, 0.4992, 0.615], ["Ga", 0.1735, 0.8403, 0.6158], ["Ga", 0.0067, 0.0037, 0.6179], ["Ga", 0.1674, 0.3327, 0.6192], ["Ga", 0.3298, 0.6735, 0.6211], ["Ga", 0.3364, 0.1711, 0.6128], ["Ga", 0.5034, 0.4984, 0.6184], ["Ga", 0.6685, 0.839, 0.617], ["Ga", 0.5053, 0.0004, 0.6195], ["Ga", 0.6749, 0.3393, 0.6158], ["Ga", 0.8448, 0.6715, 0.619], ["Ga", 0.8357, 0.1661, 0.6098], ["N", 0.1681, 0.6699, 0.6025], ["N", 0.3434, 0.0054, 0.6026], ["N", 0.1666, 0.171, 0.6017], ["N", 0.3364, 0.505, 0.6065], ["N", 0.4987, 0.8316, 0.6037], ["N", 0.508, 0.3377, 0.6016], ["N", 0.6713, 0.6695, 0.6055], ["N", 0.8386, 0.0007, 0.6018], ["N", 0.6682, 0.1671, 0.6027], ["N", 0.8404, 0.5058, 0.6021], ["N", 0.0062, 0.8378, 0.6026], ["N", 0.0028, 0.3326, 0.6015], ["Ga", 0.1677, 0.6677, 0.5601], ["Ga", 0.3351, 0.0002, 0.5599], ["Ga", 0.1651, 0.1672, 0.5597], ["Ga", 0.3339, 0.5014, 0.5619], ["Ga", 0.4989, 0.8324, 0.5609], ["Ga", 0.5014, 0.3346, 0.5594], ["Ga", 0.6676, 0.6667, 0.5614], ["Ga", 0.8345, 0.9986, 0.5592], ["Ga", 0.6647, 0.1661, 0.5596], ["Ga", 0.8346, 0.5018, 0.5599], ["Ga", 0.0006, 0.8336, 0.5603], ["Ga", 0.0019, 0.3344, 0.559], ["N", 0.0, 0.5, 0.5459], ["N", 0.1667, 0.8333, 0.5459], ["N", 0.0, 0.0, 0.5459], ["N", 0.1667, 0.3333, 0.5459], ["N", 0.3333, 0.6667, 0.5459], ["N", 0.3333, 0.1667, 0.5459], ["N", 0.5, 0.5, 0.5459], ["N", 0.6667, 0.8333, 0.5459], ["N", 0.5, 0.0, 0.5459], ["N", 0.6667, 0.3333, 0.5459], ["N", 0.8333, 0.6667, 0.5459], ["N", 0.8333, 0.1667, 0.5459], ["Ga", 0.0, 0.5, 0.5029], ["Ga", 0.1667, 0.8333, 0.5029], ["Ga", 0.0, 0.0, 0.5029], ["Ga", 0.1667, 0.3333, 0.5029], ["Ga", 0.3333, 0.6667, 0.5029], ["Ga", 0.3333, 0.1667, 0.5029], ["Ga", 0.5, 0.5, 0.5029], ["Ga", 0.6667, 0.8333, 0.5029], ["Ga", 0.5, 0.0, 0.5029], ["Ga", 0.6667, 0.3333, 0.5029], ["Ga", 0.8333, 0.6667, 0.5029], ["Ga", 0.8333, 0.1667, 0.5029], ["N", 0.1667, 0.6667, 0.4888], ["N", 0.3333, 1.0, 0.4888], ["N", 0.1667, 0.1667, 0.4888], ["N", 0.3333, 0.5, 0.4888], ["N", 0.5, 0.8333, 0.4888], ["N", 0.5, 0.3333, 0.4888], ["N", 0.6667, 0.6667, 0.4888], ["N", 0.8333, 1.0, 0.4888], ["N", 0.6667, 0.1667, 0.4888], ["N", 0.8333, 0.5, 0.4888], ["N", 0.0, 0.8333, 0.4888], ["N", 1.0, 0.3333, 0.4888], ["Ga", 0.1667, 0.6667, 0.4458], ["Ga", 0.3333, 1.0, 0.4458], ["Ga", 0.1667, 0.1667, 0.4458], ["Ga", 0.3333, 0.5, 0.4458], ["Ga", 0.5, 0.8333, 0.4458], ["Ga", 0.5, 0.3333, 0.4458], ["Ga", 0.6667, 0.6667, 0.4458], ["Ga", 0.8333, 1.0, 0.4458], ["Ga", 0.6667, 0.1667, 0.4458], ["Ga", 0.8333, 0.5, 0.4458], ["Ga", 0.0, 0.8333, 0.4458], ["Ga", 1.0, 0.3333, 0.4458], ["N", 0.0, 0.5, 0.4317], ["N", 0.1667, 0.8333, 0.4317], ["N", 0.0, 0.0, 0.4317], ["N", 0.1667, 0.3333, 0.4317], ["N", 0.3333, 0.6667, 0.4317], ["N", 0.3333, 0.1667, 0.4317], ["N", 0.5, 0.5, 0.4317], ["N", 0.6667, 0.8333, 0.4317], ["N", 0.5, 0.0, 0.4317], ["N", 0.6667, 0.3333, 0.4317], ["N", 0.8333, 0.6667, 0.4317], ["N", 0.8333, 0.1667, 0.4317], ["Ga", 0.0, 0.5, 0.3886], ["Ga", 0.1667, 0.8333, 0.3886], ["Ga", 0.0, 0.0, 0.3886], ["Ga", 0.1667, 0.3333, 0.3886], ["Ga", 0.3333, 0.6667, 0.3886], ["Ga", 0.3333, 0.1667, 0.3886], ["Ga", 0.5, 0.5, 0.3886], ["Ga", 0.6667, 0.8333, 0.3886], ["Ga", 0.5, 0.0, 0.3886], ["Ga", 0.6667, 0.3333, 0.3886], ["Ga", 0.8333, 0.6667, 0.3886], ["Ga", 0.8333, 0.1667, 0.3886], ["N", 0.1667, 0.6667, 0.3746], ["N", 0.3333, 1.0, 0.3746], ["N", 0.1667, 0.1667, 0.3746], ["N", 0.3333, 0.5, 0.3746], ["N", 0.5, 0.8333, 0.3746], ["N", 0.5, 0.3333, 0.3746], ["N", 0.6667, 0.6667, 0.3746], ["N", 0.8333, 1.0, 0.3746], ["N", 0.6667, 0.1667, 0.3746], ["N", 0.8333, 0.5, 0.3746], ["N", 0.0, 0.8333, 0.3746], ["N", 1.0, 0.3333, 0.3746], ["H", 0.3333, 1.0, 0.3521], ["H", 0.1667, 0.1667, 0.3521], ["H", 0.3333, 0.5, 0.3521], ["H", 0.5, 0.8333, 0.3521], ["H", 0.6667, 0.6667, 0.3521], ["H", 0.6667, 0.1667, 0.3521], ["H", 0.8333, 0.5, 0.3521], ["H", 0.0, 0.8333, 0.3521], ["H", 1.0, 0.3333, 0.3521], ["Ga", 0.0014, 0.5015, 0.0004], ["Ga", 0.1615, 0.8325, 0.0013], ["Ga", 0.9915, 0.9885, 0.0], ["Ga", 0.1555, 0.3226, 0.9994], ["Ga", 0.3229, 0.6664, 0.9972], ["Ga", 0.3272, 0.1602, 0.9992], ["Ga", 0.4964, 0.4986, 0.0065], ["Ga", 0.6635, 0.834, 0.9987], ["Ga", 0.4981, 0.0025, 0.9998], ["Ga", 0.6675, 0.3344, 0.0007], ["Ga", 0.8248, 0.6602, 0.001], ["Ga", 0.8345, 0.165, 0.0019], ["N", 0.1644, 0.6688, 0.0152], ["N", 0.3304, 0.9984, 0.0144], ["N", 0.1608, 0.1584, 0.0135], ["N", 0.3257, 0.496, 0.0118], ["N", 0.4938, 0.8302, 0.0126], ["N", 0.4953, 0.3298, 0.0139], ["N", 0.6611, 0.6671, 0.0149], ["N", 0.8306, 0.9958, 0.0149], ["N", 0.668, 0.1686, 0.0145], ["N", 0.8328, 0.4985, 0.0147], ["N", 0.992, 0.8244, 0.0156], ["N", 0.9984, 0.3339, 0.0151], ["Ga", 0.1664, 0.6673, 0.0572], ["Ga", 0.3331, 0.9995, 0.057], ["Ga", 0.1656, 0.165, 0.0566], ["Ga", 0.3302, 0.5, 0.0568], ["Ga", 0.4989, 0.8328, 0.0559], ["Ga", 0.4993, 0.3312, 0.0576], ["Ga", 0.6678, 0.6689, 0.0579], ["Ga", 0.8333, 0.9993, 0.0572], ["Ga", 0.6671, 0.1668, 0.0571], ["Ga", 0.8342, 0.5002, 0.0572], ["Ga", 0.9994, 0.8323, 0.0576], ["Ga", 0.9996, 0.3338, 0.0573], ["N", 0.0, 0.5, 0.0712], ["N", 0.1667, 0.8333, 0.0712], ["N", 0.0, 0.0, 0.0712], ["N", 0.1667, 0.3333, 0.0712], ["N", 0.3333, 0.6667, 0.0712], ["N", 0.3333, 0.1667, 0.0712], ["N", 0.5, 0.5, 0.0712], ["N", 0.6667, 0.8333, 0.0712], ["N", 0.5, 0.0, 0.0712], ["N", 0.6667, 0.3333, 0.0712], ["N", 0.8333, 0.6667, 0.0712], ["N", 0.8333, 0.1667, 0.0712], ["Ga", 0.0, 0.5, 0.1143], ["Ga", 0.1667, 0.8333, 0.1143], ["Ga", 0.0, 0.0, 0.1143], ["Ga", 0.1667, 0.3333, 0.1143], ["Ga", 0.3333, 0.6667, 0.1143], ["Ga", 0.3333, 0.1667, 0.1143], ["Ga", 0.5, 0.5, 0.1143], ["Ga", 0.6667, 0.8333, 0.1143], ["Ga", 0.5, 0.0, 0.1143], ["Ga", 0.6667, 0.3333, 0.1143], ["Ga", 0.8333, 0.6667, 0.1143], ["Ga", 0.8333, 0.1667, 0.1143], ["N", 0.1667, 0.6667, 0.1283], ["N", 0.3333, 1.0, 0.1283], ["N", 0.1667, 0.1667, 0.1283], ["N", 0.3333, 0.5, 0.1283], ["N", 0.5, 0.8333, 0.1283], ["N", 0.5, 0.3333, 0.1283], ["N", 0.6667, 0.6667, 0.1283], ["N", 0.8333, 1.0, 0.1283], ["N", 0.6667, 0.1667, 0.1283], ["N", 0.8333, 0.5, 0.1283], ["N", 0.0, 0.8333, 0.1283], ["N", 1.0, 0.3333, 0.1283], ["Ga", 0.1667, 0.6667, 0.1714], ["Ga", 0.3333, 1.0, 0.1714], ["Ga", 0.1667, 0.1667, 0.1714], ["Ga", 0.3333, 0.5, 0.1714], ["Ga", 0.5, 0.8333, 0.1714], ["Ga", 0.5, 0.3333, 0.1714], ["Ga", 0.6667, 0.6667, 0.1714], ["Ga", 0.8333, 1.0, 0.1714], ["Ga", 0.6667, 0.1667, 0.1714], ["Ga", 0.8333, 0.5, 0.1714], ["Ga", 0.0, 0.8333, 0.1714], ["Ga", 1.0, 0.3333, 0.1714], ["N", 0.0, 0.5, 0.1855], ["N", 0.1667, 0.8333, 0.1855], ["N", 0.0, 0.0, 0.1855], ["N", 0.1667, 0.3333, 0.1855], ["N", 0.3333, 0.6667, 0.1855], ["N", 0.3333, 0.1667, 0.1855], ["N", 0.5, 0.5, 0.1855], ["N", 0.6667, 0.8333, 0.1855], ["N", 0.5, 0.0, 0.1855], ["N", 0.6667, 0.3333, 0.1855], ["N", 0.8333, 0.6667, 0.1855], ["N", 0.8333, 0.1667, 0.1855], ["Ga", 0.0, 0.5, 0.2285], ["Ga", 0.1667, 0.8333, 0.2285], ["Ga", 0.0, 0.0, 0.2285], ["Ga", 0.1667, 0.3333, 0.2285], ["Ga", 0.3333, 0.6667, 0.2285], ["Ga", 0.3333, 0.1667, 0.2285], ["Ga", 0.5, 0.5, 0.2285], ["Ga", 0.6667, 0.8333, 0.2285], ["Ga", 0.5, 0.0, 0.2285], ["Ga", 0.6667, 0.3333, 0.2285], ["Ga", 0.8333, 0.6667, 0.2285], ["Ga", 0.8333, 0.1667, 0.2285], ["N", 0.1667, 0.6667, 0.2426], ["N", 0.3333, 1.0, 0.2426], ["N", 0.1667, 0.1667, 0.2426], ["N", 0.3333, 0.5, 0.2426], ["N", 0.5, 0.8333, 0.2426], ["N", 0.5, 0.3333, 0.2426], ["N", 0.6667, 0.6667, 0.2426], ["N", 0.8333, 1.0, 0.2426], ["N", 0.6667, 0.1667, 0.2426], ["N", 0.8333, 0.5, 0.2426], ["N", 0.0, 0.8333, 0.2426], ["N", 1.0, 0.3333, 0.2426], ["H", 0.3333, 1.0, 0.265], ["H", 0.1667, 0.1667, 0.265], ["H", 0.3333, 0.5, 0.265], ["H", 0.5, 0.8333, 0.265], ["H", 0.6667, 0.6667, 0.265], ["H", 0.6667, 0.1667, 0.265], ["H", 0.8333, 0.5, 0.265], ["H", 0.0, 0.8333, 0.265], ["H", 1.0, 0.3333, 0.265], ["B", 0.9721, 0.3479, 0.7821], ["Lu", 0.6985, 0.8995, 0.8013], ["B", 0.7313, 0.5808, 0.727], ["O", 0.7312, 0.5004, 0.9173], ["O", 0.3353, 0.6656, 0.7465], ["O", 0.8916, 0.0428, 0.7209], ["O", 0.0433, 0.4008, 0.7007], ["O", 0.2955, 0.1616, 0.7767], ["O", 0.5391, 0.151, 0.7801], ["O", 0.9402, 0.0033, 0.9052], ["O", 0.4056, 0.301, 0.921], ["O", 0.7205, 0.2631, 0.6998], ["O", 0.444, 0.1042, 0.8413], ["B", 0.2968, 0.1862, 0.933], ["B", 0.9819, 0.0038, 0.7301], ["B", 0.2304, 0.2787, 0.8599], ["Lu", 0.5389, 0.4485, 0.8865], ["O", 0.8821, 0.6092, 0.7266], ["O", 0.3798, 0.2768, 0.6975], ["O", 0.5181, 0.9556, 0.8065], ["Lu", 0.5159, 0.343, 0.7815], ["O", 0.2739, 0.8348, 0.7653], ["Lu", 0.324, 0.985, 0.8008], ["Lu", 0.7854, 0.8107, 0.9241], ["B", 0.726, 0.4979, 0.947], ["O", 0.1379, 0.8461, 0.9609], ["O", 0.5356, 0.353, 0.837], ["O", 0.5426, 0.9911, 0.6584], ["B", 0.5784, 0.053, 0.7841], ["O", 0.5593, 0.2599, 0.881], ["O", 0.1332, 0.3386, 0.6584], ["O", 0.6678, 0.3676, 0.9608], ["O", 0.4436, 0.7113, 0.869], ["O", 0.2413, 0.2646, 0.7361], ["B", 0.5978, 0.5363, 0.6783], ["B", 0.2443, 0.7023, 0.7581], ["Lu", 0.529, 0.7059, 0.7236], ["O", 0.7069, 0.9108, 0.6551], ["O", 0.2297, 0.2798, 0.83], ["O", 0.7287, 0.7074, 0.7246], ["O", 0.8804, 0.2012, 0.8638], ["B", 0.6527, 0.2703, 0.6759], ["O", 0.764, 0.6197, 0.9621], ["O", 0.3292, 0.1447, 0.9592], ["O", 0.0024, 0.9124, 0.7122], ["O", 0.0108, 0.9897, 0.6575], ["B", 0.5329, 0.6307, 0.791], ["O", 0.0205, 0.5158, 0.9607], ["O", 0.2939, 0.7027, 0.6599], ["O", 0.0643, 0.0502, 0.755], ["O", 0.9179, 0.3974, 0.8865], ["B", 0.986, 0.2405, 0.9484], ["Lu", 0.8211, 0.8295, 0.6831], ["O", 0.28, 0.8313, 0.8381], ["O", 0.9565, 0.9108, 0.9623], ["O", 0.7006, 0.985, 0.8465], ["O", 0.2166, 0.8729, 0.6559], ["O", 0.4398, 0.4895, 0.789], ["O", 0.522, 0.0431, 0.9611], ["O", 0.3126, 0.1998, 0.6511], ["O", 0.6028, 0.6577, 0.8972], ["O", 0.2497, 0.0398, 0.7293], ["Lu", 0.0935, 0.8024, 0.7379], ["O", 0.0235, 0.4813, 0.6547], ["O", 0.0515, 0.6184, 0.8417], ["O", 0.2179, 0.5835, 0.8116], ["O", 0.1315, 0.6478, 0.9181], ["O", 0.0755, 0.3162, 0.7777], ["Lu", 0.2242, 0.8699, 0.9139], ["Lu", 0.9318, 0.6018, 0.8879], ["Lu", 0.8735, 0.5249, 0.7719], ["Lu", 0.7735, 0.1445, 0.7287], ["O", 0.1373, 0.7212, 0.6958], ["O", 0.9727, 0.7803, 0.9229], ["B", 0.0752, 0.0844, 0.8991], ["Lu", 0.8954, 0.5233, 0.686], ["Lu", 0.3459, 0.5274, 0.8327], ["O", 0.6649, 0.4833, 0.7509], ["O", 0.1134, 0.9445, 0.8104], ["O", 0.7243, 0.4721, 0.8067], ["B", 0.5105, 0.2296, 0.8532], ["O", 0.441, 0.986, 0.9045], ["O", 0.1253, 0.1663, 0.8747], ["O", 0.2758, 0.6616, 0.9584], ["O", 0.7454, 0.5373, 0.8588], ["O", 0.5132, 0.2106, 0.6698], ["O", 0.0824, 0.4197, 0.8484], ["B", 0.1521, 0.754, 0.8495], ["O", 0.7393, 0.216, 0.9173], ["O", 0.6275, 0.8745, 0.8998], ["B", 0.0883, 0.5208, 0.8247], ["Lu", 0.0762, 0.1293, 0.8007], ["O", 0.8857, 0.1222, 0.815], ["B", 0.2255, 0.1268, 0.7487], ["B", 0.3377, 0.3467, 0.7152], ["O", 0.8867, 0.8908, 0.8003], ["B", 0.6146, 0.937, 0.6719], ["O", 0.1032, 0.6022, 0.7541], ["B", 0.8723, 0.2935, 0.9089], ["B", 0.0212, 0.8458, 0.9494], ["B", 0.0717, 0.4054, 0.6713], ["B", 0.9679, 0.3413, 0.864], ["O", 0.8778, 0.3226, 0.7594], ["O", 0.3726, 0.4829, 0.7147], ["O", 0.5616, 0.6838, 0.8194], ["O", 0.669, 0.0333, 0.7664], ["O", 0.1117, 0.2781, 0.9608], ["B", 0.9866, 0.8538, 0.7975], ["O", 0.6149, 0.916, 0.7016], ["O", 0.9834, 0.2881, 0.9208], ["Lu", 0.6519, 0.0032, 0.9346], ["O", 0.8573, 0.1534, 0.9618], ["Lu", 0.4884, 0.9307, 0.8582], ["Lu", 0.5382, 0.1985, 0.9262], ["Lu", 0.1764, 0.4463, 0.739], ["B", 0.143, 0.6054, 0.9458], ["B", 0.8245, 0.1027, 0.8416], ["O", 0.6718, 0.8464, 0.959], ["O", 0.1798, 0.0812, 0.9184], ["O", 0.5875, 0.7263, 0.769], ["B", 0.5504, 0.7425, 0.8878], ["O", 0.9736, 0.7476, 0.7795], ["O", 0.1104, 0.8017, 0.8738], ["B", 0.4349, 0.282, 0.6689], ["O", 0.3343, 0.3989, 0.8727], ["O", 0.5977, 0.657, 0.6756], ["O", 0.8693, 0.678, 0.6588], ["O", 0.5144, 0.4322, 0.6572], ["O", 0.669, 0.499, 0.6974], ["Lu", 0.1958, 0.0329, 0.683], ["B", 0.2186, 0.7604, 0.6712], ["O", 0.9683, 0.4339, 0.8043], ["O", 0.7401, 0.3581, 0.6537], ["B", 0.6837, 0.4645, 0.8344]]}, "definitions": "The barrier for holes is the channel's valence edge less the insulator's, and that for electrons is the insulator's conduction edge less the channel's. By our own rule, the glass's valence edge passes over one filled level for every 20 anions, which in oxides usually puts it 0.2 to 0.7 eV under the highest, and with nitrogen can put it further. Its conduction edge passes over up to as many empty levels that are spread over fewer than ten atoms.", "run_times": ["r²SCAN and HSE06 on the channel's crystal (4 atoms): 11 s on 16 vCPUs (Intel Xeon).", "melt, quench and vibrations of the glass with PET-MAD, 6 runs (120 atoms): 993 to 2,973 s each on 4 vCPUs (AMD EPYC, Intel Xeon).", "r²SCAN relaxation of the glass in the DFT code, 6 runs (120 atoms): 394 to 1,759 s each on 16 vCPUs (Intel Xeon).", "levels of the glass in the DFT code, once with HSE06 and twice with dielectric-dependent PBE0, 6 runs (120 atoms): 572 to 1,559 s each on 16 vCPUs (Intel Xeon).", "melt and quench of the insulator on the channel with PET-MAD, 10 runs (302 atoms): 562 to 1,862 s each on 16 vCPUs (AMD EPYC, Intel Xeon).", "r²SCAN relaxation of the stack in the DFT code, 10 runs (392 atoms): 694 to 1,158 s each on 16 vCPUs (Intel Xeon)."]}